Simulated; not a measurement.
{"formula": "La2ReO5", "space_group": "I4/m", "property": "effective masses", "method": {"name": "r²SCAN without spin–orbit coupling or phonons, as the bare bands' conductivity masses, averaged over each edge's carriers at 300 K", "program": "The DFT code and BoltzTraP2 26.3.1"}, "notes": ["A carrier's mass is the harmonic mean over directions.", "The distance to the next band is the least at one k-point, among the states within 0.1 eV of the edge.", "Spin–orbit coupling on its heavy atoms can change the masses markedly.", "Coordinates of k are in the reciprocal axes of the conventional cell.", "The remaining notes are on the crystal's structure and ground state.", "The gap in r²SCAN is typically 20 to 30% too narrow, by our tests.", "With spin–orbit coupling a gap in r²SCAN is usually too narrow, so it needn't be nearer the real one than the gap without."], "caution": "Some of these results are doubtful; see the notes after them.", "values": {"electron_mass_mₑ": 4.4, "electron_masses_by_direction_mₑ": {"in the ab plane": 7.2, "along c": 2.5}, "electron_density_of_states_mass_mₑ": 6.3, "effective_density_of_conduction_states_at_300_K_per_cm3": 3.9e+20, "conduction_bottom_at": "zone-boundary point k = (0.5, 0.5, 0.5)", "distance_to_the_next_conduction_band_eV": 0.25, "hole_mass_mₑ": 3.9, "hole_masses_by_direction_mₑ": {"in the ab plane": 15, "along c": 1.6}, "hole_density_of_states_mass_mₑ": 15, "effective_density_of_valence_states_at_300_K_per_cm3": 1.4e+21, "valence_top_at": "near k = (0.5, 0.5, 0.42)", "distance_to_the_next_valence_band_eV": 0.0}, "structure": {"cell": {"a": 8.943, "c": 6.032}, "sites": [["La", "8h", 0.106, 0.3181, 0], ["Re", "4e", 0, 0, 0.314], ["O", "4d", 0, 0.5, 0.25], ["O", "16i", 0.0947, 0.8134, 0.242]], "relaxed_in": "r²SCAN", "starting_structure": "a calculated one from the Materials Project"}, "ground_state": {"method": "r²SCAN", "program": "dft", "energy_above_hull_meV_per_atom": 0, "magnetic_order": "none"}, "notes_on_the_results": {"on_the_method": {"known_error": "We have no test on bands as narrow as its electrons' and holes', whose masses depend strongly on the functional, and whose real carriers often hop as small polarons."}}, "run_times": {"this_property": ["r²SCAN single point with band energies, 3 runs (16 atoms, 45 k-points): from 10 s (bands at 1 k-point) to 21 s (bands at 42 k-points) on 4 vCPUs (AMD EPYC), summing to 50 s.", "r²SCAN single point with band energies, 4 runs (16 atoms, 45 k-points): from 15 s (bands at 259 k-points) to 26 s (bands at 262 k-points) on 16 vCPUs, summing to 78 s.", "BoltzTraP2, band interpolation and Boltzmann transport (16 atoms, 4 bands, 559 irreducible k-points): 20 s on 4 vCPUs (AMD EPYC).", "Together these used 25 vCPU-minutes."]}}